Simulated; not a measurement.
{"title": "Be in place of Al, by its depth in AlN(11-20)", "sort": "surface segregation", "process": "epitaxy on AlN from the vapour, or its doping, pretreatment or contamination", "equation": "Be (deep) + Al (shallow) → Be (shallow) + Al (deep)", "surface": "AlN(11-20): the unreconstructed a-plane. It is clean.", "series": [{"series": "surface segregation, as the dopant changes (its sublattice: cation sites; crystal: AlN; face: (11-20); cover: none)", "what_changes": "the dopant", "here": "Be"}, {"series": "surface segregation, as the crystal changes (dopant: Be; its sublattice: cation sites; face: (11-20); cover: none)", "what_changes": "the crystal", "here": "AlN"}, {"series": "surface segregation, as the face changes (dopant: Be; its sublattice: cation sites; crystal: AlN; cover: none)", "what_changes": "the face", "here": "(11-20)"}], "method": {"slab": "The slab has 8 atomic layers, and was built at the bulk's r²SCAN+rVV10 lattice constants. Its lowest layer is held, as is the underside's ending of H. The top's reconstruction and cover were chosen, and weren't tested against others. The dopant was relaxed from the lattice's sites. No other form, such as an interstitial, was searched for. For this record DFT relaxed all but the 32 held atoms of the slab's 144 (Al₆₃BeN₆₄H₁₆), in a periodic cell of 10.75 by 9.95 Å at 90° (1.07 nm²) that is 25 Å high. Any DFT that went into making the slab beforehand, as for its lattice constants, was done in our DFT code, another plane-wave PAW code.", "dft": "Plane-wave PAW DFT in VASP 6.6.1, with a cutoff of 500 eV, a 2×2 mesh of k-points shifted from Γ by 0.5 and 0.5 of a step, Gaussian smearing of 0.02 eV and a dipole correction. The PAW datasets are VASP's Al, Be, H_GW and N_GW_new, whose projectors are applied in real space on slabs. Structures were converged on r²SCAN+rVV10's own forces, to 0.03 eV/Å unless a doubt says otherwise, by our optimiser, in which a learned potential only chooses the next point. Each energy is then a single point from a fresh start, with its total moment held at a whole number. Where a closed shell on a slab had orbitals that polarise easily, or a narrow gap, a start with opposed moments was tried too, and a triplet if that won, if the gap was narrow or, in r²SCAN+rVV10, if one atom had filled and empty levels close together. A molecule with a small gap was tried at other total moments. Other methods began from r²SCAN+rVV10's moments, and on a slab kept an open shell's total. The lowest state is given, and that search can miss a lower one. The values in HSE06-D3(BJ), rev-vdW-DF2 and RPBE are such single points on r²SCAN+rVV10's structures, and not those methods' own minima or saddles. RPBE has no dispersion term, so can put a state that dispersion binds, as it does a large adsorbed molecule, far too high. Short launches in RPBE start each run, seed its spins, and print the charges of r²SCAN+rVV10's orbitals, which they then hold still. Their energies and forces, of which VASP can warn, aren't used.", "search": "Each slab was relaxed by DFT from the built lattice, with no search for rebuilt forms, so a lower form may exist."}, "known_errors": ["This sort of step missed our check against measurements. Against 6 measured segregation enthalpies on Si(001) and Ge(001), r²SCAN+rVV10 was off by 0.29 eV on average (53% of their mean size), and too low in 4. On the same structures the error was 0.30 eV (53%) in HSE06-D3(BJ), 0.26 eV (47%) in rev-vdW-DF2, 0.28 eV (51%) in RPBE. Of 9 differences over 0.3 eV between those cases, r²SCAN+rVV10 had the right sign in 8, and was off by 0.39 eV (72%) on average. The references are all one laboratory's, from growth that may not have reached equilibrium, and no compound was checked. These checks, and any counts of repeated searches, are from calculations in our DFT code, another code. On our DFT code's structures for 81 cases, VASP's barriers and energies differed from that code's by a mean 0.016 eV in r²SCAN+rVV10 (1.4% of their mean size), by 0.009 eV or less in HSE06-D3(BJ) and RPBE (under 1%), and by 0.031 eV in rev-vdW-DF2 (3%). In the 38 quickest of 64 cases that were repeated whole, r²SCAN+rVV10's values differed by a median 0.013 eV (1%). But three of those searches ended with another path or site, and had values up to fourfold, or 1.5 eV, apart.", "In our DFT code, a finer k-mesh moved barriers and reaction energies by under 0.01 eV on average (under 1%), and by 0.17 eV at most.", "Segregation energies can depend more on the k-mesh than that average, where the dopant gives a carrier. A dopant can also give its carrier to the surface's own states, and its energy then needn't have levelled off by the deep reference's layer. Those tests were in our DFT code.", "Energies are electronic ones, extrapolated to no smearing, with no zero-point, thermal or entropy terms and no spin–orbit coupling. They hold for this slab and coverage, and the slab's size wasn't varied for this case."], "doubts": ["Some of these results are doubtful; see the notes after them."], "values": [{"quantity": "segregation energy to the top atomic layer", "definition": "The neutral slab's energy with the Be atom there, less that with it in the fifth atomic layer, so it's negative where the shallower site is favoured. There is one Be atom to 107 Å² of the face, so neither state is the dilute bulk's.", "eV": {"r²SCAN+rVV10": -1.38, "HSE06-D3(BJ)": -1.53, "rev-vdW-DF2": -1.24, "RPBE": -1.16}, "agreement": "The slab's 3 methods with dispersion agree on the sign, and span 0.29 eV, or 21% of r²SCAN+rVV10's value. RPBE, without dispersion, has the same sign as r²SCAN+rVV10."}, {"quantity": "segregation energy to the second atomic layer", "definition": "As for the value before, at this site.", "eV": {"r²SCAN+rVV10": -0.35, "HSE06-D3(BJ)": -0.47, "rev-vdW-DF2": -0.36, "RPBE": -0.29}, "agreement": "The slab's 3 methods with dispersion agree on the sign, and span 0.12 eV, or 34% of r²SCAN+rVV10's value. RPBE, without dispersion, has the same sign as r²SCAN+rVV10."}, {"quantity": "segregation energy to the third atomic layer", "definition": "As for the value before, at this site.", "eV": {"r²SCAN+rVV10": 0.06, "HSE06-D3(BJ)": 0.05, "rev-vdW-DF2": -0.06, "RPBE": 0.03}, "agreement": "The slab's 3 methods with dispersion disagree on the sign, and span 0.12 eV."}, {"quantity": "segregation energy to the fourth atomic layer", "definition": "As for the value before, at this site.", "eV": {"r²SCAN+rVV10": -0.11, "HSE06-D3(BJ)": -0.11, "rev-vdW-DF2": -0.12, "RPBE": -0.1}, "agreement": "The slab's 3 methods with dispersion agree on the sign, and span 0.01 eV, or 9% of r²SCAN+rVV10's value. RPBE, without dispersion, has the same sign as r²SCAN+rVV10."}], "notes": ["HSE06-D3(BJ)'s values, and any that build on them, are less sure for the state “Be in the third atomic layer”, where r²SCAN+rVV10's gap is under 0.3 eV, since exact exchange on so few k-points can open a false gap.", "HSE06-D3(BJ)'s exact exchange is on VASP's coarser grid (PRECFOCK = Fast). "], "states": {"about": "All of these are r²SCAN+rVV10's, unless a key names another method. An atom's number is its place in the cell, and a bonded neighbour is any atom within about 1.3 times the sum of the covalent radii, which at a saddle can be a mere contact. An atom's moment is that within its Voronoi cell. A slab's gap and edges are those of the whole thin slab at its k-points, surface states and underside included, so they aren't the material's own. Those points omit Γ, so they can overstate even the slab's gap, and serve only to compare states. The dipole is the whole cell's, and is positive where its positive end is on top. Bader's charges are from VASP's smooth valence density, in basins that critic2 found, and in tests lay up to 0.23 e from those of our DFT code (about 6% of Si's, and 10% of H's). ", "each": [{"state": "Be in the top atomic layer", "formula": "Al₆₃BeN₆₄H₁₆", "forms_relaxed_by_dft": 1, "bonded_neighbours_Å": {"Be10": "N7 1.61, N24 1.69, N12 1.70"}, "bader_charges_e": {"Be10": 1.69}, "moments_muB": {"cell": 1.0, "N12": 0.81}, "gap_eV": {"r²SCAN+rVV10": 0.58, "HSE06-D3(BJ)": 1.51}, "band_edges_from_the_vacuum_eV": {"r²SCAN+rVV10": {"highest_filled": -5.7, "lowest_empty": -5.12}, "HSE06-D3(BJ)": {"highest_filled": -6.16, "lowest_empty": -4.65}}, "dipole_e_Å": 0.77, "positions_Å": "N7 4.60 4.45 18.06; Be10 6.09 5.00 17.80; N12 6.20 6.69 17.95; N24 7.14 4.40 16.62"}, {"state": "Be in the second atomic layer", "formula": "Al₆₃BeN₆₄H₁₆", "forms_relaxed_by_dft": 1, "bonded_neighbours_Å": {"Be22": "N20 1.76, N4 1.77, N24 1.77, N36 1.89"}, "bader_charges_e": {"Be22": 1.71}, "moments_muB": {"cell": 1.0, "N4": 0.74, "N36": 0.15}, "gap_eV": {"r²SCAN+rVV10": 0.72, "HSE06-D3(BJ)": 1.58}, "band_edges_from_the_vacuum_eV": {"r²SCAN+rVV10": {"highest_filled": -5.85, "lowest_empty": -5.12}, "HSE06-D3(BJ)": {"highest_filled": -6.26, "lowest_empty": -4.68}}, "dipole_e_Å": 0.91, "positions_Å": "N4 6.29 1.86 17.88; N20 8.90 1.93 16.59; Be22 7.26 2.57 16.57; N24 7.17 4.34 16.60; N36 6.28 1.92 15.10"}, {"state": "Be in the third atomic layer", "formula": "Al₆₃BeN₆₄H₁₆", "forms_relaxed_by_dft": 1, "bonded_neighbours_Å": {"Be42": "N56 1.78, N44 1.82, N39 1.86, N24 1.88"}, "bader_charges_e": {"Be42": 1.71}, "moments_muB": {"cell": 1.0, "N7": 0.56, "N39": 0.14}, "gap_eV": {"r²SCAN+rVV10": 0.07, "HSE06-D3(BJ)": 0.5}, "band_edges_from_the_vacuum_eV": {"HSE06-D3(BJ)": {"highest_filled": -5.91, "lowest_empty": -5.41}}, "dipole_e_Å": 0.92, "positions_Å": "N24 7.17 4.37 16.51; N39 4.54 4.40 15.06; Be42 6.29 5.01 14.98; N44 6.28 6.83 15.05; N56 7.14 4.41 13.53"}, {"state": "Be in the fourth atomic layer", "formula": "Al₆₃BeN₆₄H₁₆", "forms_relaxed_by_dft": 1, "bonded_neighbours_Å": {"Be54": "N68 1.71, N52 1.72, N56 1.72"}, "bader_charges_e": {"Be54": 1.7}, "moments_muB": {"cell": 1.0, "N36": 0.63, "N4": 0.23}, "gap_eV": {"r²SCAN+rVV10": 0.84, "HSE06-D3(BJ)": 1.69}, "band_edges_from_the_vacuum_eV": {"r²SCAN+rVV10": {"highest_filled": -5.85, "lowest_empty": -5.01}, "HSE06-D3(BJ)": {"highest_filled": -6.33, "lowest_empty": -4.64}}, "dipole_e_Å": 0.91, "positions_Å": "N52 8.89 1.93 13.47; Be54 7.34 2.62 13.20; N56 7.17 4.31 13.47; N68 6.32 1.94 12.00"}, {"state": "Be in the fifth atomic layer", "formula": "Al₆₃BeN₆₄H₁₆", "forms_relaxed_by_dft": 1, "bonded_neighbours_Å": {"Be74": "N71 1.72, N56 1.72, N88 1.72"}, "bader_charges_e": {"Be74": 1.7}, "moments_muB": {"cell": 1.0, "N76": 0.71}, "gap_eV": {"r²SCAN+rVV10": 0.85, "HSE06-D3(BJ)": 1.72}, "band_edges_from_the_vacuum_eV": {"r²SCAN+rVV10": {"highest_filled": -6.09, "lowest_empty": -5.24}, "HSE06-D3(BJ)": {"highest_filled": -6.56, "lowest_empty": -4.83}}, "dipole_e_Å": 0.77, "positions_Å": "N56 7.13 4.40 13.41; N71 4.56 4.41 11.94; Be74 6.27 4.60 11.93; N88 7.13 4.41 10.45"}]}, "notes_on_the_results": {"doubts": ["As DFT relaxed the state “Be in the fourth atomic layer”, N36–Be54 parted.", "As DFT relaxed the state “Be in the fifth atomic layer”, Be74–N76 parted.", "The slab is bonded otherwise in the state “Be in the top atomic layer” than in “Be in the fifth atomic layer” (Al74–N76 formed), so the energy between them includes that rebuilding.", "The slab is bonded otherwise in the state “Be in the second atomic layer” than in “Be in the fifth atomic layer” (Al74–N76 formed), so the energy between them includes that rebuilding.", "The slab is bonded otherwise in the state “Be in the third atomic layer” than in “Be in the fifth atomic layer” (Al74–N76 formed), so the energy between them includes that rebuilding.", "The slab is bonded otherwise in the state “Be in the fourth atomic layer” than in “Be in the fifth atomic layer” (Al74–N76 formed, and N36–Be54 parted), so the energy between them includes that rebuilding."]}, "run_times": ["r²SCAN+rVV10 relaxation in VASP, with the learned potential PET-MAD choosing the steps, 5 runs (144 atoms): 2,430 to 12,742 s each on 32 vCPUs (AMD EPYC, Intel Xeon).", "r²SCAN+rVV10 single point in VASP, after a rough start in RPBE, 5 runs (144 atoms): 637 to 4,558 s each on 32 vCPUs (AMD EPYC).", "rev-vdW-DF2 single point in VASP, after a rough start in RPBE, 5 runs (144 atoms): 449 to 975 s each on 32 vCPUs (AMD EPYC).", "RPBE single point in VASP, after a rough start in RPBE, 5 runs (144 atoms): 396 to 627 s each on 32 vCPUs (AMD EPYC, Intel Xeon).", "HSE06-D3(BJ) single point in VASP, after a rough start in RPBE, 5 runs (144 atoms): 6,434 to 7,596 s each on 32 vCPUs (AMD EPYC, Intel Xeon)."]}